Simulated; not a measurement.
{"formula": "Tl3TbAs2O6", "space_group": "P-3m1", "property": "relaxed structure and formation energy", "method": {"name": "r²SCAN", "program": "our DFT code", "known_error": "On compounds of trivalent lanthanides with 4f in the core in our tests, it missed measured volumes by 1.5% and five formation enthalpies by 0.1 eV per atom on average. Its competing phases and elements may have used any of our builds. Put on one zero, their energies agreed within 0.13 meV per atom in nine of ten, but about one magnetic run in fifty ended in another state."}, "notes": ["A learned potential took the relaxation's first steps, and DFT finished it. No distortion of lower symmetry was looked for, except any that an order of spins or orbitals brings, so the crystal may be unstable against one.", "The values with spin–orbit coupling rest on a further run, with no atom moved. All the others leave it out. In our tests on six compounds, our DFT code and VASP differed by 0.01 eV per atom on average in the coupling's effect on the formation energy.", "The hull is built from a list of measured and predicted phases of these elements, in the same method. Most of those were relaxed by a learned potential and then loosely by DFT, which in a few left the potential's cell as it was.", "A label such as Tl1 counts that element's sites, in the structure's order.", "Our list of phases has no other structure of this formula, so none was compared.", "Tb is calculated as trivalent, with its 4f electrons held in the core, so their moment and levels are left out. Its PAW file is pslibrary's, regenerated with an added f projector that was set by agreement with VASP.", "Holding 4f in the core leaves false steps in formation energy from one lanthanide to the next. In our tests against measurement, and relative to La₂O₃, the sesquioxides in plain r²SCAN are bound too weakly by 0.4 eV for each Pr, 0.25 for Nd and 0.1 for Sm, and too strongly by up to 0.1 for Tb to Er and 0.2 for Tm. Gd's and Lu's, with 4f in the valence, are 0.15 and 0.2 too weak on that scale. The steps are smaller in alloys. The energy above the hull mostly cancels these steps. A frozen 4f shell overstates the lanthanides' contraction. In our r²SCAN tests against measured cells, insulators' volumes were typically 2% too large with Pr or Nd and 1 to 2% too small with Dy to Tm, against 0.5% too large with Y, La or Lu. Tb's filled 4f level can really lie above the anions' bands, and narrow the gap greatly. Tb₂O₃'s measured optical gap is 3.8 eV (quoted by Gillen et al., arXiv:1208.0503), while in our test HSE06 gave 5.1 with Tb's 4f shell frozen.", "The gap in r²SCAN is usually too narrow, unless a real 4f level lies inside it.", "With spin–orbit coupling a gap in r²SCAN is usually too narrow, so it needn't be nearer the real one than the gap without.", "Its values with spin–orbit coupling are our DFT code's without it, plus the changes that VASP finds in r²SCAN, since our DFT code can't add it with our PAW files that hold 4f electrons in the core."], "structure": {"cell": {"a": 5.945, "c": 7.264}, "sites": [["Tl", "1a", 0, 0, 0], ["Tl", "2d", "1/3", "2/3", 0.3233], ["Tb", "1b", 0, 0, 0.5], ["As", "2d", "1/3", "2/3", 0.7907], ["O", "6i", 0.1813, 0.8187, 0.6782]], "relaxed_in": "r²SCAN", "before_relaxation": {"source": "a calculated one from the Alexandria database", "space_group": "P-3m1", "cell": {"a": 6.028, "c": 7.358}, "sites": [["Tl", "1a", 0, 0, 0], ["Tl", "2d", "1/3", "2/3", 0.3222], ["Tb", "1b", 0, 0, 0.5], ["As", "2d", "1/3", "2/3", 0.7896], ["O", "6i", 0.18, 0.82, 0.6778]]}}, "values": {"formation_energy_eV_per_atom": -1.701, "energy_above_hull_meV_per_atom": 17, "band_gap_eV": 2.93, "gap_is_direct": false, "least_direct_gap_eV": 2.97, "density_g_per_cm3": 7.6, "volume_Å3_per_atom": 18.53, "magnetic_order_without_4f_moments": "none", "formation_energy_with_spin_orbit_eV_per_atom": -1.664, "band_gap_with_spin_orbit_eV": 2.66, "least_direct_gap_with_spin_orbit_eV": 2.79, "dimensions_of_bonding": 3, "is_polar": false, "nearest_neighbours_Å": {"As–O": 1.77, "Tb–O": 2.27, "Tl–O": 2.98}, "neighbours": {"Tl1": "6 O at 2.99 Å", "Tl2": "9 O (6 at 2.98 and 3 at 3.02 Å)", "Tb": "6 O at 2.27 Å [TbO₆ octahedron]", "As": "3 O at 1.77 Å [AsO₃ trigonal pyramid]", "O": "1 As at 1.77 Å, 1 Tb at 2.27 Å and 4 Tl (2 at 2.98, 1 at 2.99 and 1 at 3.02 Å)"}, "shortest_distances_of_other_pairs_Å": {"Tl–Tb": 3.63}, "lowest_mixture_of_other_formulas": [{"formula": "TbAsO4", "space_group": "I4_1/amd", "share_of_atoms": 0.5, "formation_energy_eV_per_atom": -2.636, "structure_is_from": "the Materials Project"}, {"formula": "Tl3AsO4", "space_group": "P6_3", "share_of_atoms": 0.333, "formation_energy_eV_per_atom": -1.187, "structure_is_from": "the Materials Project"}, {"formula": "Tl2As", "space_group": "C2/m", "share_of_atoms": 0.125, "formation_energy_eV_per_atom": -0.037, "structure_is_by_analogy": true}, {"formula": "Tl", "share_of_atoms": 0.042}], "energy_above_that_mixture_meV_per_atom": 17}, "notes_on_the_results": {"notes": ["Through its 6 O, Tl1 shares faces with 2 Tb, edges with 6 Tl, and corners with 6 Tl (Tl–O–Tl 173°) and 6 As. Through its 9 O, Tl2 shares faces with 3 Tl, 3 Tb and 1 As, edges with 3 Tl and 3 As, and corners with 9 Tl. Through its 6 O, Tb shares faces with 8 Tl, and corners with 6 As. Through its 3 O, As shares a face with 1 Tl, edges with 3 Tl, and corners with 3 Tl and 3 Tb.", "The formation energy is relative to hcp Tl, hcp Tb (taken without spin, though weak 5d moments would lower that metal by about 20 meV per atom in r²SCAN with 4f frozen), black As (not its usual form) and O₂ molecules.", "The relaxed crystal is itself among the listed phases, one from Alexandria.", "No moments survive from a start with parallel spins.", "The band gap is indirect, from M to L. The least direct gap lies at M.", "In VASP's r²SCAN, the gap with spin–orbit coupling is 2.67 eV, against 2.94 eV without it. Its band edges weren't searched for again with spin–orbit coupling, so its gap with that may be too wide."]}, "run_times": {"relaxation_and_ground_state": ["The learned potential PET-OMat, first guess at the structure, which DFT may not use (12 atoms): 8 s on 4 vCPUs (AMD EPYC).", "Our DFT code, r²SCAN single point, 2 runs (12 atoms): 18 s (4×4×4 k-mesh, spin-polarised) and 26 s (240 k-points) on 4 vCPUs (Intel Xeon).", "Our DFT code, r²SCAN relaxation (12 atoms, 4×4×4 k-mesh, 5 steps): 19 s on 4 vCPUs (Intel Xeon).", "Our DFT code, r²SCAN single point with band energies, 2 runs (12 atoms, 4×4×4 k-mesh): 12 s (bands at 12 k-points) and 17 s (bands at 38 k-points) on 4 vCPUs (Intel Xeon)."]}}